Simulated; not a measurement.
{"formula": "Nb3Co5", "space_group": "Cmmm", "property": "Bader charges", "method": {"name": "r²SCAN, with Bader's analysis of the density", "program": "our DFT code", "known_error": "In our tests on over 100 crystals, our DFT code's and VASP's mean charges of an element differed by 0.01 e in the median, and by about 0.3 e at most, in perchlorates, where our DFT code's match a calculation with all the electrons."}, "notes": ["Sites are numbered by element in the order of the structure's list, and are given only where an element's atoms differ by 0.05 e or more.", "A Bader charge is not an oxidation state: in a salt it's usually smaller, and in an alloy it also counts how the atoms share the space.", "Our own script averages the atoms' charges, and gives any maximum of the density on a bond between two like atoms of a non-metal or metalloid to those atoms.", "Electrons between the atoms, as in an electride, count as an atom's unless the density has a maximum there.", "The remaining notes are on the crystal's structure and ground state.", "r²SCAN puts the magnetic metals Cr, Fe and Co too low in energy beside many of their compounds, so one that has been made can seem unstable, most of all where that element is among its competing phases.", "r²SCAN can give a metal moments that are too large, or that the real one lacks, and can choose the wrong order."], "caution": "The crystal's structure or ground state is in some doubt; see the notes after the results.", "structure": {"cell": {"a": 6.392, "b": 7.974, "c": 4.251}, "sites": [["Nb", "2a", 0, 0, 0], ["Nb", "4j", 0, 0.2905, 0.5], ["Co", "2b", 0.5, 0, 0], ["Co", "4e", 0.25, 0.25, 0], ["Co", "4h", 0.2084, 0, 0.5]], "relaxed_in": "r²SCAN", "starting_structure": "a guess, made by putting other elements into a known structure and scaling its cell"}, "values": {"mean_charges_e": {"Nb": 1.05, "Co": -0.63}, "charges_of_unlike_sites_e": {"Nb1": 1.0, "Nb2": 1.07, "Co1": -0.23, "Co2": -0.6, "Co3": -0.85}, "mean_basin_volumes_Å3": {"Nb": 13.5, "Co": 13.6}}, "ground_state": {"method": "r²SCAN", "program": "our DFT code", "energy_above_hull_meV_per_atom": 65, "magnetic_order": "ferrimagnetic", "kind_of_order_is_decided_in_this_method": false}, "notes_on_the_results": {"notes": ["The remaining notes are on the crystal's structure and ground state.", "The crystal's relaxation moved far from the starting structure.", "The magnetic order is undecided, since the lowest states are too close to rank with confidence.", "In its magnetic order, a distortion shifts atoms by up to 0.04 Å, which is averaged out in the structure that is given."]}, "run_times": {"this_property": ["Our DFT code, r²SCAN single point with Bader charges (8 atoms, 768 k-points, spin-polarised): 74 s on 16 vCPUs (AMD EPYC)."]}}